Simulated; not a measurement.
{"formula": "TiSn7O16", "space_group": "Immm", "property": "Mössbauer parameters", "of": {"nucleus": "119Sn"}, "method": {"name": "r²SCAN", "program": "dft", "known_error": "In our tests its isomer shifts missed 27 measured ones by 0.12 mm/s on average, and its splittings were typically a quarter off, and too large for tin(II)."}, "notes": ["The parameters are for atoms at rest. Velocities are for the γ ray of 23.87 keV. The splitting has the sign of eQVzz, for the excited level's tabulated quadrupole moment Q of −132 mb (Stone, IAEA, INDC(NDS)-0833, 2021). A site's number counts its element's sites in the structure's order.", "The isomer shift is against CaSnO₃ or SnO₂, from the density at the nucleus by a straight line that is fitted to the measured shifts of 27 sites. How well it ranks similar crystals hasn't been tested.", "Spin–orbit coupling is left out, which can move the gradients at and beside Sn. In our tests it moved some heavy elements' by next to nothing, and Bi's in Bi₂Se₃ by over half.", "The remaining notes are on the crystal's structure and ground state.", "The gap in r²SCAN is typically 20 to 30% too narrow, by our tests."], "values": {"sites": {"Sn1": {"isomer_shift_mm_per_s": 0.02, "quadrupole_splitting_mm_per_s": -0.51, "Vzz_1e21_V_per_m2": 6.07, "asymmetry": 0.35, "Vzz_axis": "along b"}, "Sn2": {"isomer_shift_mm_per_s": 0.04, "quadrupole_splitting_mm_per_s": -0.49, "Vzz_1e21_V_per_m2": 5.84, "asymmetry": 0.33, "Vzz_axis": "along b"}, "Sn3": {"isomer_shift_mm_per_s": 0.06, "quadrupole_splitting_mm_per_s": -0.45, "Vzz_1e21_V_per_m2": 5.21, "asymmetry": 0.45, "Vzz_axis": "along a"}, "Sn4": {"isomer_shift_mm_per_s": 0.04, "quadrupole_splitting_mm_per_s": 0.48, "Vzz_1e21_V_per_m2": -5.52, "asymmetry": 0.5, "Vzz_axis": "along c"}}, "mean_isomer_shift_mm_per_s": 0.04}, "structure": {"cell": {"a": 6.7, "b": 6.708, "c": 12.692}, "sites": [["Ti", "2a", 0, 0, 0], ["Sn", "2c", 0.5, 0.5, 0], ["Sn", "4i", 0, 0, 0.2474], ["Sn", "4j", 0.5, 0, 0.1236], ["Sn", "4j", 0.5, 0, 0.3757], ["O", "4e", 0.2988, 0, 0], ["O", "4f", 0.1955, 0.5, 0], ["O", "8l", 0, 0.1904, 0.1189], ["O", "8l", 0, 0.1944, 0.374], ["O", "8m", 0.3058, 0, 0.2499]], "relaxed_in": "r²SCAN", "starting_structure": "an ordered model of a disordered alloy, made by putting other elements into a structure from the Materials Project or the Crystallography Open Database and relaxing it with the learned potential PET-OMat"}, "ground_state": {"method": "r²SCAN", "program": "dft", "energy_above_hull_meV_per_atom": 15, "magnetic_order": "none"}, "notes_on_the_results": {"notes": ["By Löwdin's projections, Sn1's valence shell holds 0.80 s and 1.43 p electrons, of which the p orbital along the axis of Vzz holds 0.46 electrons, and the two across it 0.48 each on average; Sn2's valence shell holds 0.81 s and 1.43 p electrons, of which the p orbital along the axis of Vzz holds 0.46 electrons, and the two across it 0.48 each on average; Sn4's valence shell holds 0.81 s and 1.43 p electrons, of which the p orbital along the axis of Vzz holds 0.48 electrons, and the two across it 0.48 each on average. These counts move charge from anions to cations, so they compare only between sites with like neighbours, and to about 0.03 electron. In our tests an imbalance of under 0.2 electron followed the gradient poorly. In a few test crystals an s electron was worth about +3.6 mm/s of shift, and a p electron −0.4."]}, "run_times": {"this_property": ["r²SCAN single point with electric field gradients (24 atoms, 128 k-points): 23 s on 4 vCPUs (AMD EPYC).", "r²SCAN single point (24 atoms, 128 k-points): 19 s on 4 vCPUs (AMD EPYC).", "Together these used 2.8 vCPU-minutes."]}}